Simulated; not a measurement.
{"formula": "C10H12Cl2N2Si", "space_group": "C2/c", "property": "refractive index and optical absorption", "method": {"name": "r²SCAN+rVV10 by independent particles, moved to HSE06's gap, without excitons, local fields, phonons or spin–orbit coupling", "program": "dft", "known_error": "In our tests on three crystals of molecules or rare-gas atoms the refractive index was 6 to 9% too high, partly because their relaxed cells are denser than the measured ones."}, "notes": ["Local fields, which are strong in a molecule or a molecular ion, would lower the index most along its bonds, and can halve the birefringence.", "The onsets rest on HSE06's gap, which is too narrow in such crystals, and leave out excitons, which lower a real edge and so take back much of that error, or reverse it. In our two tests, that gap lay 0.3 and 0.4 eV above the measured edge of absorption.", "The remaining notes are on the crystal's structure and ground state.", "In a crystal of molecules, the gap in r²SCAN+rVV10 was typically 35 to 45% narrower than by G₀W₀ in our tests."], "structure": {"cell": {"a": 15.176, "b": 6.177, "c": 14.124, "beta": 119.93}, "sites": [["N", "8f", 0.1809, 0.1218, 0.0725], ["H", "8f", 0.0428, 0.1322, 0.7106], ["H", "8f", 0.0655, 0.3388, 0.574], ["H", "8f", 0.1085, 0.2527, 0.2538], ["H", "8f", 0.1583, 0.1667, 0.4895], ["H", "8f", 0.1981, 0.4002, 0.1599], ["H", "8f", 0.2111, 0.072, 0.9183], ["Si", "4c", 0.25, 0.25, 0], ["C", "8f", 0.0812, 0.0577, 0.6718], ["C", "8f", 0.095, 0.176, 0.5967], ["C", "8f", 0.1178, 0.1533, 0.1961], ["C", "8f", 0.1456, 0.0813, 0.5487], ["C", "8f", 0.1674, 0.2374, 0.1446], ["Cl", "8f", 0.108, 0.4513, 0.8912]], "relaxed_in": "r²SCAN+rVV10", "starting_structure": "a measured one from the Crystallography Open Database"}, "values": {"refractive_index_at_long_wavelengths": 1.76, "electronic_permittivity": 3.09, "refractive_index_at_589_nm": 1.8, "refractive_index_at_589_nm_by_polarisation": {"at 53° from a": 1.64, "along b": 1.85, "at 23° from c": 1.88}, "birefringence_at_long_wavelengths": 0.217, "birefringence_at_589_nm": 0.238, "abbe_number": 28, "onset_of_direct_absorption_at_1_per_μm_eV": 4.6, "onset_above_band_gap_eV": 0.02, "onset_of_direct_absorption_at_10_per_μm_eV": 5.2, "direct_absorption_at_589_nm_per_μm": 0, "efficiency_of_an_ideal_solar_cell_0.5_μm_thick_by_direct_absorption_percent": 0.0}, "ground_state": {"method": "r²SCAN+rVV10", "program": "dft", "energy_above_hull_meV_per_atom": 236, "magnetic_order": "none"}, "notes_on_the_results": {"notes": ["Every transition is moved up by 0.94 eV, which makes the least direct gap 4.58 eV, as in HSE06. That is also its band gap, to within 0.02 eV.", "The transition across r²SCAN+rVV10's least direct gap, at Γ, is forbidden or nearly so: its Kane energy 2|p|²/m is under 0.01 eV. The first transition at that point whose mean Kane energy is 1 eV or more lies 1.21 eV higher.", "The polarisations' onsets lie close together: their spread, from where one reaches 1 per μm to where all do, is 0.06 eV.", "Up to 12 eV, the mean ε₂, smoothed by 0.1 eV, has peaks of 3.7 at 5.8 eV, 3.9 at 6.2 eV, 4.1 at 6.6 eV and 2.8 at 10.8 eV."]}, "run_times": {"this_property": ["HSE06 single point with band energies (54 atoms, 12 k-points, bands at 7 k-points): 81 s on 16 vCPUs (Intel Xeon).", "r²SCAN+rVV10 single point with independent-particle optics (54 atoms, 30 k-points, 216 bands, k·p interpolation between the k-points): 30 s on 16 vCPUs (AMD EPYC).", "r²SCAN+rVV10 single point with independent-particle optics (54 atoms, 30 k-points, 1 k-point for the optics, 84 empty bands): 17 s on 16 vCPUs (AMD EPYC).", "Together these used 34 vCPU-minutes."]}}